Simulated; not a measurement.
{"formula": "CaAgPO4", "space_group": "Cmcm", "property": "elastic stiffness", "method": {"name": "r²SCAN, from the stresses under strains of about 1% with the atoms relaxed, at 0 K", "program": "dft", "known_error": "In our tests of r²SCAN on semiconductors and insulators without moments, the bulk modulus was typically 6% from the measured one (167 crystals), and the shear modulus 4%, mostly too high (57)."}, "notes": ["The constants are the independent ones, in Voigt's notation, with x along a and y in the plane of a and b.", "The first three moduli are a polycrystal's, as Hill's means of Reuss's and Voigt's bounds, and they give the sound speeds and the Debye temperature. The hydrostatic bulk modulus is a single crystal's, in the limit of zero pressure. The minimum conductivity is Cahill's estimate of what vibrations alone would carry in the same solid fully disordered, at high temperature, and isn't the crystal's.", "An elastically stable crystal can still have unstable vibrations.", "The remaining notes are on the crystal's structure and ground state.", "r²SCAN puts Cu's and Ag's filled d levels too high, so such a compound's gap is typically 0.8 to 1.5 eV too narrow, and can close."], "values": {"bulk_modulus_GPa": 103, "shear_modulus_GPa": 42.4, "young_modulus_GPa": 112, "poisson_ratio": 0.32, "elastically_stable": true, "elastic_constants_GPa": {"C11": 161, "C12": 54.8, "C13": 70.3, "C22": 195, "C23": 84.7, "C33": 159, "C44": 37.4, "C55": 48.9, "C66": 30.2}, "density_g_per_cm3": 4.49, "hydrostatic_bulk_modulus_GPa": 103, "bulk_modulus_bounds_GPa": [103, 104], "shear_modulus_bounds_GPa": [41.1, 43.6], "universal_anisotropy_index": 0.32, "bulk_over_shear_modulus": 2.44, "young_moduli_along_x_y_z_GPa": [128, 147, 107], "linear_compressibilities_along_x_y_z_per_TPa": [3.92, 2.67, 3.14], "longitudinal_sound_speed_km_per_s": 5.97, "transverse_sound_speed_km_per_s": 3.07, "mean_sound_speed_km_per_s": 3.44, "debye_temperature_K": 438, "minimum_lattice_thermal_conductivity_W_per_m_K": 1.2}, "structure": {"cell": {"a": 5.625, "b": 9.147, "c": 6.992}, "sites": [["Ag", "4c", 0, 0.3144, 0.25], ["Ca", "4a", 0, 0, 0], ["P", "4c", 0, 0.6554, 0.25], ["O", "8f", 0, 0.2467, 0.5721], ["O", "8g", 0.2236, 0.5541, 0.25]], "relaxed_in": "r²SCAN", "starting_structure": "a calculated one, made by putting other elements into a structure from the Materials Project or the Crystallography Open Database and relaxing it with the learned potential PET-OMat"}, "ground_state": {"method": "r²SCAN", "program": "dft", "energy_above_hull_meV_per_atom": 21, "magnetic_order": "none"}, "run_times": {"this_property": ["r²SCAN relaxation in a fixed cell for the elastic constants, 7 runs (14 atoms, 128 k-points): from 18 s (1 step) to 54 s (5 steps) on 4 vCPUs, summing to 3.8 min."]}}